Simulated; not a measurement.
{"formula": "LaSi", "space_group": "Pnma", "property": "relaxed structure and ground state", "method": {"name": "r²SCANh", "program": "dft", "in_general": "The crystal is relaxed with density functional theory in a plane-wave PAW code, using r²SCANh, a hybrid of r²SCAN with a tenth of exact exchange, with spin. DFT starts from a learned potential's guess (PET-MAD or PET-OMat) where that lies near the starting structure, and from the starting structure too where the guess goes far. A few collinear magnetic orders are tried wherever a moment survives, and the relaxation keeps the starting symmetry unless such an order lowers it. All this is at 0 K, for perfectly ordered crystals, without zero-point energy, spin–orbit coupling, a Hubbard U or long-range dispersion forces. Here r²SCAN relaxes each crystal first and searches its magnetic orders. r²SCANh then relaxes it again on a coarser k-mesh, and its energy is corrected to the usual mesh by the change that r²SCAN shows between the two. That leaves an error of about 2 meV per atom in an insulator, and up to 20 in a metal. Where both functionals give a crystal no moments and a gap of over 0.15 eV, and r²SCAN shows that the coarser mesh displaces its structure, that is corrected in the same way."}, "notes": ["r²SCANh began from r²SCAN's result, and ran on a coarser k-mesh. Its energy is corrected to the usual mesh by the change that r²SCAN shows between the two, which in a metal leaves it uncertain by 5 to 20 meV per atom."], "values": {"volume_Å3_per_atom": 25.83, "density_g_per_cm3": 5.37, "formation_energy_eV_per_atom": -0.838, "band_gap_eV": 0.0, "magnetic_order": "ferromagnetic", "net_spin_moment_μB_per_formula_unit": 0.49, "largest_atomic_spin_moment_μB": 0.17}, "structure": {"cell": {"a": 8.45, "b": 4.023, "c": 6.079}, "sites": [["La", "4c", 0.18, 0.25, 0.1137], ["Si", "4c", 0.031, 0.25, 0.6144]], "relaxed_in": "r²SCANh", "starting_structure": "a measured one from the Crystallography Open Database", "before_relaxation": {"space_group": "Pnma", "cell": {"a": 8.38, "b": 3.99, "c": 6.02}, "sites": [["La", "4c", 0.1801, 0.25, 0.1136], ["Si", "4c", 0.0303, 0.25, 0.6087]]}}, "measured": ["Measured at an unlisted temperature: a = 8.380 Å, b = 3.990 Å and c = 6.020 Å (Raman and Steinfink, Acta Crystallographica 22, 688, 1967; COD 2310388). The relaxed volume is 2.7% larger. In the measured cell, the relaxed fractional coordinates put every atom within 0.04 Å of its measured place."], "notes_on_the_results": {"notes": ["Relaxed LaSi: space group Pnma, 8 atoms in the primitive cell, 25.83 Å³ per atom, 5.37 g/cm³", "Neighbours: La has 7 Si (4 at 3.16, 1 at 3.27 and 2 at 3.29 Å) and 8 La (4 at 3.83, 2 at 3.90 and 2 at 4.02 Å). Si has 2 Si at 2.50 Å (107° apart) and 7 La (4 at 3.16, 1 at 3.27 and 2 at 3.29 Å).", "Formation energy: −0.838 eV per atom, from double hcp La (space group P6_3/mmc) and Si (space group Fd-3m).", "Magnetism: undecided, since a rougher run with opposed spins, which are slight within the atomic spheres, ended near or below parallel spins and wasn't followed up. The results here are for the lowest of the other states, which is ferromagnetic, with a net moment of 0.49 μB per formula unit (μ₀M = 0.111 T). That doubt is from r²SCAN's search. The moments within atomic spheres, whose radii are about 0.4 of each atom's shortest bond and so grow with it, are La 0.17 μB. This order is the lowest that a search in r²SCAN found from 14 collinear starts.", "r²SCAN had relaxed the crystal to 25.90 Å³ per atom.", "Band gap (r²SCANh): none, so it is a metal."]}, "run_times": {"this_calculation": ["r²SCAN single point, 22 runs: from 6 s (8 atoms, 144 k-points, light settings) to 83 s (16 atoms, 96 k-points, spin-polarised, light settings) on 4 vCPUs, summing to 11 min.", "r²SCAN single point (8 atoms, 420 k-points, spin-polarised): 16 s on 16 vCPUs (Intel Xeon).", "r²SCAN relaxation, 2 runs (8 atoms, 200 k-points, 5 steps): 11 s and 38 s (spin-polarised) on 4 vCPUs.", "r²SCAN single point (16 atoms, 96 k-points, spin-polarised, light settings): 10 min on 4 vCPUs (Intel Xeon Platinum 8488C).", "r²SCANh single point, 2 runs (8 atoms, 72 k-points): 68 s and 2.3 min (spin-polarised) on 16 vCPUs (Intel Xeon).", "r²SCANh relaxation, 2 runs (8 atoms, 72 k-points, 4 steps): 2.9 min and 5.8 min (spin-polarised) on 16 vCPUs (Intel Xeon).", "Together these used 4.8 vCPU-hours."]}}